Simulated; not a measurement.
{"material": "amorphous SiO₂/largely crystalline HfO₂ with an oxide layer of 75% Ge and 25% B", "family": "dipole layers between amorphous silica and largely crystalline hafnia", "design": {"dopant": "Ge", "codopant": "B", "share": 25}, "added_cations_1e14_per_cm2": {"B": 1.81, "Ge": 5.44}, "method": "Learned potentials made this structure. NEP89 quenched the two films, and PET-MAD relaxed them, and then, with every mass set to 25 u, melted the middle of the stack at 5000 K, held it at 3200 K for 4.5 ps, cooled it to 1400 K in 9 ps and then to 100 K, and relaxed it. r²SCAN at 500 eV (PAW, Γ point, dipole correction) then relaxed it for up to 12 steps, towards 0.12 eV/Å. Atoms tagged 0 stayed where the potentials put them, and those tagged 2 moved as one body. The undoped stacks' and crystalline oxides' values were calculated beforehand in the DFT code, with the same PAW files. A threshold shift is the vacuum step of a blank, which is the same stack with a layer of HfO₂, less this stack's.", "check_against_measurements": "This method missed its check: for six elements, differences between mean shifts were 0.32 V off, where 0.25 was allowed and predicting no change gives 0.44. That supports a large change's direction, and not its size. The other quantities are unchecked. No measured shift was compared for B. No measured shift was compared for Ge.", "limits": "There is no silicon channel, gate metal or fixed charge, and the layer was put at the interface by hand. The potentials have no explicit long-range electrostatics. PET-MAD's energies favour large dipoles more than r²SCAN's do, so it probably exaggerates differences between layers. The slab's free faces can set its gap. The melt's height is fixed by an assumed volume for each oxide, which the added thickness mostly repeats.", "note": "This is one small glass. Its step scatters from glass to glass by 0.6 to 1.2 V, depending on the layer, so only the mean of many is a prediction. A state's shares are as the DFT code divides it among the atoms, and another division would give other shares.", "zero_of_the_shifts": "The blank only adds HfO₂ to HfO₂, which should shift nothing, yet its vacuum step lies 0.26 ± 0.05 V from that of the stack with no layer, for an unknown cause. So the zero of these shifts is unsure by about that much, and those from the blank were mostly more negative than the measured ones. This layer's mean shift is negative from the blank and positive from the stack with no layer, so the calculation doesn't show which way it moves a threshold.", "threshold_shift_of_all_cells_V": {"mean": -0.161, "standard_error": 0.087, "cells": 124, "mean_from_the_stack_with_no_layer": 0.099}, "r2SCAN": {"vacuum_step_hafnia_less_silica_eV": -1.131, "slab_gap_eV": 2.729, "highest_filled_state_shares": {"O": 0.94, "Si": 0.0, "Hf": 0.05, "Ge": 0.0, "B": 0.0}, "lowest_empty_state_shares": {"O": 0.56, "Si": 0.01, "Hf": 0.07, "Ge": 0.35, "B": 0.0}, "threshold_shift_V": 0.181, "largest_force_left_eV_per_angstrom": 0.42, "dopants": {"B": {"effective_coordination_number": 2.93, "oxygen_bond_angstrom": 1.361, "share_of_its_oxygens_on_Si": 0.33, "share_of_its_oxygens_on_Hf": 0.67}, "Ge": {"effective_coordination_number": 4.01, "oxygen_bond_angstrom": 1.764, "share_of_its_oxygens_on_Si": 0.25, "share_of_its_oxygens_on_Hf": 0.65}}, "Si_O_Si_bridges": 42, "oxygens_on_one_Si": 12, "O_O_bonds": 0}, "structure_from_the_learned_potentials": {"cell_angstrom": [10.5, 10.5, 29.0], "elements": "O O O O Si O O Si O O O Si O O Si O O Si O O O O O O O O O O Si O Si O Si O O Si O Si O O O O Si O Si O O Si O O Si Si Si O O Si O O O O O Si Si O Si Si O Si Si Si O O O O O O O O O O Hf Hf Hf Hf Hf O Hf O O Hf Hf O O O O O O O O Hf O O O Hf Hf O Hf O O Hf Hf O Hf O O Hf O O O O O O Hf O O Hf Hf Hf O O Hf Hf Hf O Hf O O O O O O O O O O Ge O O O O Ge B O Ge Ge O Ge B O O O O O O O O Ge", "tags": "01000010101100001000110010110110011101110110101010101000111111100011011021212121222121112212122222112212122111122221211112211211211122221111122111111111111111111111111", "positions_angstrom": [[1.927, 1.31, 7.684], [5.295, 3.74, 16.05], [3.949, 4.829, 5.913], [0.362, 1.265, 5.564], [1.901, 1.433, 6.052], [4.692, 8.739, 5.429], [7.909, 4.814, 12.429], [2.369, 4.428, 6.043], [1.737, 2.382, 12.629], [0.579, 6.617, 7.487], [1.376, 6.64, 11.43], [6.378, 5.094, 12.021], [9.398, 4.539, 7.264], [5.057, 4.369, 8.114], [8.849, 8.543, 6.109], [2.846, 0.21, 5.537], [1.201, 9.121, 11.992], [0.757, 1.27, 8.801], [10.086, 7.746, 5.388], [2.122, 8.178, 5.908], [9.418, 10.298, 11.63], [10.462, 4.597, 12.23], [7.41, 8.107, 5.476], [7.438, 3.297, 8.49], [5.337, 2.284, 9.516], [5.612, 6.641, 6.723], [5.135, 7.986, 9.696], [3.519, 1.893, 14.757], [5.364, 5.053, 6.683], [2.186, 4.25, 10.9], [2.689, 5.958, 18.824], [6.166, 9.104, 7.547], [8.04, 3.655, 7.012], [10.017, 7.432, 13.139], [0.069, 5.171, 9.6], [8.634, 8.392, 9.23], [9.86, 1.13, 7.996], [0.16, 9.572, 10.838], [4.887, 1.304, 11.991], [0.656, 2.414, 9.972], [2.357, 2.89, 5.49], [8.006, 9.891, 9.535], [9.213, 4.341, 13.214], [6.804, 4.389, 6.202], [1.898, 2.66, 11.022], [1.598, 4.3, 7.499], [5.11, 9.774, 15.584], [5.981, 8.136, 6.24], [7.211, 1.133, 11.64], [1.528, 5.65, 5.288], [4.532, 1.274, 10.416], [9.491, 1.085, 6.409], [6.029, 3.656, 9.189], [8.904, 10.156, 5.957], [3.611, 9.394, 7.735], [0.962, 7.053, 5.97], [5.478, 4.43, 13.197], [7.618, 7.282, 9.84], [10.017, 8.287, 10.068], [0.914, 10.423, 9.706], [6.149, 4.457, 10.572], [7.866, 10.257, 11.13], [6.354, 7.762, 10.76], [8.875, 8.168, 7.683], [4.966, 9.235, 8.626], [0.256, 5.11, 8.002], [6.0, 6.654, 11.879], [0.864, 5.194, 11.007], [3.306, 9.262, 6.136], [1.079, 7.644, 12.66], [4.892, 10.404, 9.706], [8.444, 2.309, 6.189], [2.527, 6.555, 23.649], [7.464, 9.071, 17.457], [2.523, 1.306, 23.652], [7.038, 1.646, 16.448], [6.025, 8.995, 23.708], [6.482, 6.284, 17.507], [4.272, 1.345, 21.698], [9.162, 2.698, 16.409], [9.525, 5.184, 22.178], [4.275, 2.598, 23.282], [0.776, 7.847, 23.28], [10.153, 4.676, 16.722], [7.774, 7.848, 23.28], [9.055, 5.971, 17.531], [8.077, 6.346, 19.263], [5.582, 10.21, 20.012], [7.774, 1.348, 21.697], [0.775, 2.597, 23.281], [0.915, 3.235, 19.831], [2.526, 8.996, 23.712], [5.056, 2.912, 18.986], [0.776, 4.069, 21.892], [0.771, 1.346, 21.696], [2.525, 3.747, 23.71], [9.524, 6.552, 23.65], [7.772, 6.597, 21.695], [4.717, 6.5, 15.258], [5.316, 1.435, 15.53], [6.023, 6.554, 23.65], [9.525, 3.743, 23.703], [4.263, 6.302, 19.248], [2.527, 10.434, 22.183], [0.611, 8.873, 19.58], [6.025, 1.305, 23.652], [6.025, 5.184, 22.179], [0.81, 3.913, 18.027], [9.616, 10.228, 20.145], [6.353, 7.923, 16.389], [4.148, 1.275, 19.444], [7.774, 9.321, 21.892], [6.025, 10.434, 22.182], [9.526, 8.992, 23.703], [6.026, 3.746, 23.707], [7.748, 9.65, 19.349], [4.273, 6.595, 21.693], [9.618, 2.49, 19.844], [4.501, 8.423, 17.766], [2.305, 8.945, 16.07], [7.582, 7.476, 14.88], [4.275, 4.068, 21.892], [4.274, 7.846, 23.28], [6.518, 7.904, 19.782], [3.028, 4.64, 14.428], [7.775, 2.598, 23.28], [7.77, 2.852, 19.83], [2.611, 6.666, 15.6], [4.275, 9.319, 21.893], [9.338, 5.071, 20.124], [5.338, 4.76, 18.17], [4.574, 8.265, 19.894], [9.526, 10.434, 22.18], [0.779, 9.32, 21.893], [2.525, 5.183, 22.18], [7.774, 4.07, 21.891], [6.504, 4.908, 19.882], [7.466, 1.102, 19.049], [2.264, 4.924, 20.014], [2.366, 1.952, 19.632], [3.972, 0.78, 17.4], [9.525, 1.302, 23.653], [0.774, 6.595, 21.695], [2.715, 9.621, 20.008], [9.163, 2.748, 13.645], [4.812, 4.807, 14.76], [1.749, 7.267, 18.777], [0.898, 3.045, 15.184], [9.278, 7.954, 19.437], [3.194, 5.398, 17.348], [0.518, 9.542, 16.213], [7.83, 2.582, 16.944], [0.518, 9.924, 17.867], [3.799, 9.667, 16.775], [2.349, 2.984, 14.172], [2.986, 1.674, 10.393], [9.249, 7.117, 14.672], [6.145, 1.274, 12.521], [6.861, 9.059, 11.637], [7.538, 3.554, 17.857], [2.123, 7.418, 13.844], [9.269, 5.25, 14.619], [10.097, 8.155, 15.812], [10.469, 0.319, 15.091], [0.929, 5.891, 15.88], [6.305, 1.401, 13.843], [9.994, 1.989, 14.992]]}, "structure_after_r2SCAN": {"cell_angstrom": [10.5, 10.5, 29.0], "elements": "O O O O Si O O Si O O O Si O O Si O O Si O O O O O O O O O O Si O Si O Si O O Si O Si O O O O Si O Si O O Si O O Si Si Si O O Si O O O O O Si Si O Si Si O Si Si Si O O O O O O O O O O Hf Hf Hf Hf Hf O Hf O O Hf Hf O O O O O O O O Hf O O O Hf Hf O Hf O O Hf Hf O Hf O O Hf O O O O O O Hf O O Hf Hf Hf O O Hf Hf Hf O Hf O O O O O O O O O O Ge O O O O Ge B O Ge Ge O Ge B O O O O O O O O Ge", "tags": "01000010101100001000110010110110011101110110101010101000111111100011011021212121222121112212122222112212122111122221211112211211211122221111122111111111111111111111111", "positions_angstrom": [[1.927, 1.31, 7.684], [5.332, 3.722, 16.052], [3.949, 4.829, 5.913], [0.362, 1.265, 5.564], [1.901, 1.433, 6.052], [4.692, 8.739, 5.429], [8.006, 4.649, 12.185], [2.369, 4.428, 6.043], [1.866, 2.39, 12.528], [0.579, 6.617, 7.487], [1.473, 6.654, 11.274], [6.439, 4.92, 11.948], [9.398, 4.539, 7.264], [5.057, 4.369, 8.114], [8.849, 8.543, 6.109], [2.846, 0.21, 5.537], [1.245, 9.132, 11.927], [0.757, 1.27, 8.801], [10.086, 7.746, 5.388], [2.122, 8.178, 5.908], [9.393, 10.222, 11.635], [10.582, 4.573, 12.16], [7.41, 8.107, 5.476], [7.438, 3.297, 8.49], [5.317, 2.101, 9.17], [5.612, 6.641, 6.723], [5.171, 7.93, 9.637], [3.641, 1.902, 14.659], [5.364, 5.053, 6.683], [2.263, 4.264, 10.777], [2.824, 5.981, 18.676], [6.166, 9.104, 7.547], [8.04, 3.655, 7.012], [10.207, 7.332, 13.111], [0.056, 5.155, 9.584], [8.654, 8.338, 9.229], [9.86, 1.13, 7.996], [0.156, 9.559, 10.822], [4.917, 1.518, 11.831], [0.663, 2.43, 9.948], [2.357, 2.89, 5.49], [7.995, 9.814, 9.524], [9.284, 4.23, 13.053], [6.804, 4.389, 6.202], [1.954, 2.686, 10.926], [1.598, 4.3, 7.499], [5.249, 9.667, 15.441], [5.981, 8.136, 6.24], [7.172, 1.065, 11.476], [1.528, 5.65, 5.288], [4.536, 1.282, 10.284], [9.491, 1.085, 6.409], [5.988, 3.538, 9.132], [8.904, 10.156, 5.957], [3.611, 9.394, 7.735], [0.962, 7.053, 5.97], [5.681, 4.336, 13.258], [7.657, 7.197, 9.8], [10.046, 8.263, 10.044], [0.899, 10.431, 9.702], [6.01, 4.127, 10.623], [7.85, 10.161, 11.115], [6.373, 7.659, 10.705], [8.875, 8.168, 7.683], [4.966, 9.235, 8.626], [0.256, 5.11, 8.002], [6.036, 6.467, 11.74], [0.938, 5.2, 10.933], [3.306, 9.262, 6.136], [1.196, 7.632, 12.529], [4.842, 10.307, 9.8], [8.444, 2.309, 6.189], [2.7, 6.465, 23.466], [7.565, 8.961, 17.313], [2.695, 1.216, 23.469], [7.139, 1.633, 16.233], [6.197, 8.905, 23.525], [6.679, 6.171, 17.376], [4.444, 1.255, 21.515], [9.3, 2.607, 16.199], [9.698, 5.094, 21.995], [4.448, 2.508, 23.099], [0.949, 7.757, 23.097], [10.241, 4.591, 16.465], [7.946, 7.758, 23.097], [9.25, 5.93, 17.327], [8.311, 6.293, 19.084], [5.787, 10.103, 19.843], [7.947, 1.258, 21.514], [0.948, 2.507, 23.098], [1.008, 3.269, 19.608], [2.698, 8.906, 23.529], [5.332, 2.736, 18.905], [0.949, 3.979, 21.709], [0.944, 1.257, 21.513], [2.698, 3.657, 23.527], [9.696, 6.462, 23.467], [7.945, 6.508, 21.512], [4.812, 6.494, 15.174], [5.4, 1.317, 15.413], [6.196, 6.464, 23.467], [9.698, 3.653, 23.52], [4.452, 6.115, 18.998], [2.7, 10.344, 22.0], [0.781, 8.943, 19.425], [6.197, 1.215, 23.469], [6.197, 5.094, 21.996], [0.901, 3.874, 17.772], [9.754, 10.197, 19.972], [6.556, 7.768, 16.201], [4.207, 1.164, 19.31], [7.947, 9.231, 21.709], [6.198, 10.344, 21.999], [9.698, 8.902, 23.52], [6.198, 3.656, 23.524], [7.889, 9.56, 19.166], [4.445, 6.505, 21.51], [9.742, 2.458, 19.683], [4.652, 8.33, 17.664], [2.462, 8.823, 15.936], [7.896, 7.258, 14.874], [4.447, 3.979, 21.71], [4.447, 7.756, 23.097], [6.676, 7.77, 19.633], [3.146, 4.655, 14.325], [7.948, 2.508, 23.098], [7.873, 2.686, 19.658], [2.659, 6.647, 15.369], [4.448, 9.229, 21.71], [9.598, 5.051, 19.938], [5.616, 4.598, 18.096], [4.773, 8.147, 19.725], [9.699, 10.344, 21.997], [0.951, 9.23, 21.71], [2.698, 5.094, 21.997], [7.947, 3.98, 21.708], [6.758, 4.798, 19.732], [7.671, 0.986, 18.78], [2.381, 4.913, 19.818], [2.536, 2.078, 19.423], [4.079, 0.672, 17.238], [9.698, 1.212, 23.47], [0.946, 6.505, 21.512], [2.929, 9.832, 19.861], [9.306, 2.605, 13.404], [4.928, 4.788, 14.744], [2.073, 7.402, 18.874], [1.003, 3.13, 14.991], [9.483, 7.928, 19.213], [2.944, 5.555, 17.102], [0.728, 9.593, 16.077], [7.973, 2.517, 16.747], [0.816, 9.997, 17.727], [3.962, 9.539, 16.648], [2.49, 2.992, 14.054], [2.997, 1.692, 10.245], [9.633, 6.977, 14.74], [6.138, 1.258, 12.374], [6.868, 8.94, 11.619], [7.726, 3.484, 17.683], [2.346, 7.422, 13.612], [9.297, 5.038, 14.468], [10.067, 8.45, 15.655], [10.92, 0.42, 14.931], [0.726, 6.155, 15.509], [6.309, 1.23, 13.698], [10.174, 1.964, 14.775]]}, "run_times": ["melt and quench of 2 cells with the learned potential PET-MAD, 64 runs (167 atoms): 2,628 to 5,734 s each on 4 vCPUs (AMD EPYC, Intel Xeon).", "r²SCAN relaxation, 127 runs (167 atoms): 89 to 947 s each on 16 vCPUs (AMD EPYC, Intel Xeon).", "HSE06 single point, 4 runs (167 atoms): 550 to 1,149 s each on 16 vCPUs (AMD EPYC, Intel Xeon)."]}